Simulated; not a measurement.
{"formula": "Nd2SiO5", "space_group": "P2_1/c", "property": "phonon spectrum", "method": {"name": "harmonic phonons by finite displacements in r²SCAN", "program": "Our DFT code for the forces and phonopy 4.13 for the interpolation, with our own scripts for the force constants and sums", "known_error": "In our tests of r²SCAN on insulators without moments, the highest optical frequency at Γ, without any longitudinal shift, was typically 1.3% from the measured one (91 crystals) and the entropy at 298 K 1.2% (62), with nine in ten within about 6 and 4%, but one soft polar mode was 30% too low."}, "notes": ["The force constants are from frozen waves at 8 distinct wavevectors, on a superlattice that is at least 13 Å across.", "The LO–TO splitting is from Born charges and ε∞ found by perturbation theory in our DFT code with r²SCAN.", "The optical frequencies at Γ are without the shift of the longitudinal modes.", "The sums over the modes are given whether or not the crystal survives to each temperature, and leave out anharmonicity and thermal expansion.", "The sums also lack the part of the 4f electrons that are held in the core.", "An instability between the calculated wavevectors could be missed, as could a weak one to a uniform strain.", "The Debye temperature is that of a Debye spectrum with the same mean frequency, and can lie far from the usual one, which rests on the sound waves.", "The dispersion's lines are in the reciprocal axes of the conventional cell, and run from Γ up to the wave that doubles the primitive cell. A point with * is interpolated, which is least sure for the lowest branches, and can make a real mode imaginary. At ζ = 0 the longitudinal modes have their shift for that direction. Only the lowest and the highest modes are listed, and … stands for the rest.", "Wavevectors q are in the reciprocal axes of the conventional cell.", "Our tests of these vibrations against measurement had no crystal with a partly filled 4f shell in the core.", "The remaining notes are on the crystal's structure and ground state.", "Nd is calculated as trivalent, with its 4f electrons held in the core, so their moment and levels are left out. Its PAW file is pslibrary's, regenerated with an added f projector that was set by agreement with VASP.", "The gap in r²SCAN is usually too narrow, but the 4f levels that are left out, above all Pr's and Tb's, can really lie inside a wide gap, and make the real one narrower still."], "caution": "The crystal's structure or ground state is in some doubt; see the notes after the results.", "values": {"has_imaginary_modes": false, "highest_frequency_cm-1": 1040, "optical_frequencies_at_gamma_cm-1": [91, 92, 92, 96, 97, 104, 107, 107, 107, 114, 116, 137, 140, 143, 151, 153, 156, 162, 163, 173, 176, 180, 185, 187, 191, 192, 211, 211, 214, 222, 225, 229, 235, 235, 245, 248, 259, 265, 266, 266, 267, 273, 284, 285, 295, 331, 334, 341, 346, 355, 362, 371, 375, 382, 389, 392, 404, 407, 428, 437, 438, 446, 460, 474, 480, 482, 486, 488, 522, 523, 524, 530, 535, 551, 554, 561, 565, 849, 850, 853, 858, 860, 860, 867, 873, 910, 915, 917, 927, 983, 1003, 1006, 1012], "highest_longitudinal_frequency_at_gamma_cm-1": 1035, "frequencies_at_zone_boundary_cm-1": {"q = (1/2, 1/2, 0)": [39, 39, 81, 81, 84, 84, 100, 100, 103, 103, 119, 119, 123, 123, 128, 128, 142, 142, 156, 156, 164, 164, 172, 172, 185, 185, 191, 191, 198, 198, 211, 211, 220, 220, 227, 227, 249, 249, 257, 257, 270, 270, 273, 273, 286, 286, 292, 292, 338, 338, 350, 350, 371, 371, 377, 377, 382, 382, 399, 399, 410, 410, 428, 428, 462, 462, 479, 479, 487, 487, 513, 513, 525, 525, 543, 543, 555, 555, 568, 568, 852, 852, 859, 859, 861, 861, 870, 870, 913, 913, 927, 927, 985, 985, 1039, 1039], "q = (1/2, 0, 0)": [55, 62, 66, 69, 90, 90, 94, 102, 111, 113, 113, 115, 115, 121, 134, 136, 142, 144, 146, 148, 148, 164, 173, 174, 175, 177, 187, 195, 198, 205, 206, 211, 214, 215, 237, 248, 248, 253, 258, 261, 265, 266, 267, 276, 278, 284, 304, 312, 328, 333, 340, 349, 352, 368, 370, 372, 380, 398, 402, 413, 428, 428, 430, 437, 462, 467, 470, 478, 479, 483, 508, 516, 529, 536, 540, 542, 546, 558, 559, 566, 851, 853, 855, 856, 858, 860, 867, 877, 911, 913, 932, 954, 985, 1002, 1009, 1036], "q = (0, 1/2, 0)": [64, 64, 71, 71, 77, 77, 98, 98, 107, 107, 113, 113, 118, 118, 136, 136, 143, 143, 155, 155, 169, 169, 170, 170, 187, 187, 195, 195, 198, 198, 207, 207, 227, 227, 235, 235, 243, 243, 253, 253, 256, 256, 284, 284, 287, 287, 295, 295, 336, 336, 347, 347, 373, 373, 379, 379, 386, 386, 400, 400, 416, 416, 431, 431, 456, 456, 477, 477, 487, 487, 500, 500, 529, 529, 553, 553, 557, 557, 559, 559, 853, 853, 857, 857, 860, 860, 869, 869, 917, 917, 927, 927, 990, 990, 1033, 1033], "q = (0, 1/2, 1/2)": [64, 64, 65, 65, 86, 86, 93, 93, 109, 109, 116, 116, 117, 117, 133, 133, 159, 159, 162, 162, 172, 172, 173, 173, 182, 182, 190, 190, 206, 206, 208, 208, 215, 215, 233, 233, 253, 253, 259, 259, 261, 261, 278, 278, 280, 280, 289, 289, 341, 341, 345, 345, 365, 365, 366, 366, 394, 394, 396, 396, 416, 416, 418, 418, 470, 470, 478, 478, 486, 486, 514, 514, 526, 526, 541, 541, 556, 556, 565, 565, 855, 855, 861, 861, 869, 869, 871, 871, 917, 917, 923, 923, 989, 989, 1023, 1023], "q = (1/2, 1/2, 1/2)": [68, 68, 73, 73, 94, 94, 94, 94, 103, 103, 114, 114, 125, 125, 141, 141, 158, 158, 159, 159, 164, 164, 176, 176, 177, 177, 190, 190, 205, 205, 206, 206, 222, 222, 230, 230, 245, 245, 250, 250, 260, 260, 277, 277, 285, 285, 292, 292, 344, 344, 345, 345, 364, 364, 376, 376, 384, 384, 398, 398, 422, 422, 427, 427, 454, 454, 474, 474, 495, 495, 500, 500, 538, 538, 540, 540, 552, 552, 568, 568, 858, 858, 861, 861, 867, 867, 869, 869, 922, 922, 922, 922, 985, 985, 1024, 1024], "q = (1/2, 0, 1/2)": [70, 70, 76, 76, 94, 94, 97, 97, 102, 102, 109, 109, 124, 124, 137, 137, 150, 150, 159, 159, 162, 162, 163, 163, 188, 188, 190, 190, 202, 202, 211, 211, 219, 219, 231, 231, 248, 248, 250, 250, 262, 262, 276, 276, 282, 282, 290, 290, 339, 339, 357, 357, 366, 366, 373, 373, 378, 378, 403, 403, 418, 418, 442, 442, 455, 455, 471, 471, 488, 488, 514, 514, 528, 528, 538, 538, 550, 550, 571, 571, 857, 857, 861, 861, 864, 864, 886, 886, 914, 914, 923, 923, 1000, 1000, 1005, 1005], "q = (0, 0, 1/2)": [78, 78, 81, 81, 95, 95, 96, 96, 105, 105, 113, 113, 130, 130, 136, 136, 147, 147, 152, 152, 161, 161, 166, 166, 180, 180, 190, 190, 206, 206, 214, 214, 219, 219, 231, 231, 242, 242, 249, 249, 259, 259, 270, 270, 287, 287, 295, 295, 336, 336, 349, 349, 368, 368, 379, 379, 391, 391, 403, 403, 411, 411, 428, 428, 459, 459, 480, 480, 497, 497, 503, 503, 532, 532, 540, 540, 555, 555, 563, 563, 853, 853, 861, 861, 868, 868, 877, 877, 914, 914, 938, 938, 994, 994, 1005, 1005]}, "dispersion_cm-1": {"(ζ, 0, 0)": {"ζ = 0": [0, 0, 0, 91, 92, 92, 96, 97, 104, 107, 107, 107, 114, 116, 137, 140, 143, "…", 961, 983, 1003, 1006, 1036], "ζ = 1/4*": [32, 34, 54, 84, 84, 96, 96, 97, 101, 107, 111, 114, 116, 118, 137, "…", 958, 984, 1002, 1008, 1036], "ζ = 1/2": [55, 62, 66, 69, 90, 90, 94, 102, 111, 113, 113, 115, 115, 121, 134, 136, "…", 954, 985, 1002, 1009, 1036]}, "(0, ζ, 0)": {"ζ = 0": [0, 0, 0, 91, 92, 92, 96, 97, 104, 107, 107, 107, 114, 116, 137, 142, 143, "…", 930, 1003, 1006, 1012, 1027], "ζ = 1/4*": [37, 43, 43, 87, 92, 93, 94, 102, 103, 103, 109, 112, 112, 119, 125, "…", 930, 994, 997, 1023, 1032], "ζ = 1/2": [64, 64, 71, 71, 77, 77, 98, 98, 107, 107, 113, 113, 118, 118, 136, 136, 143, 143, 155, 155, 169, 169, 170, 170, 187, 187, 195, 195, 198, 198, "…", 869, 869, 917, 917, 927, 927, 990, 990, 1033, 1033]}, "(0, 0, ζ)": {"ζ = 0": [0, 0, 0, 91, 92, 92, 97, 97, 104, 107, 107, 107, 116, 116, 137, 140, 143, "…", 964, 983, 1003, 1006, 1012], "ζ = 1/4*": [45, 46, 81, 92, 92, 94, 96, 98, 102, 105, 107, 111, 114, 126, 127, 135, "…", 956, 986, 1003, 1004, 1008], "ζ = 1/2": [78, 78, 81, 81, 95, 95, 97, 97, 105, 105, 113, 113, 130, 130, 136, 136, 147, 147, 152, 152, 161, 161, 166, 166, 180, 180, 190, 190, 206, 206, "…", 877, 877, 914, 914, 938, 938, 994, 994, 1005, 1005]}}, "density_of_states": {"bin_width_cm-1": 100, "percent_of_modes": [8, 22, 20, 12, 12, 10, 0, 0, 8, 6, 2]}, "mean_frequency_cm-1": 391, "mean_frequency_by_element_cm-1": {"Nd": 143, "Si": 592, "O": 450}, "debye_temperature_of_the_mean_frequency_K": 751, "widest_gap_cm-1": 278, "branch_groups": [{"branches": 48, "range_cm-1": [0, 312], "kinetic_energy_percent": {"Nd": 49, "O": 44}}, {"branches": 32, "range_cm-1": [328, 571], "kinetic_energy_percent": {"O": 88, "Si": 11}}, {"branches": 12, "range_cm-1": [849, 974], "kinetic_energy_percent": {"O": 73, "Si": 27}}, {"branches": 4, "range_cm-1": [981, 1040], "kinetic_energy_percent": {"O": 57, "Si": 43}}], "zero_point_energy_meV_per_atom": 72.8, "vibrational_free_energy_meV_per_atom": {"50 K": 73, "100 K": 71, "200 K": 61, "298 K": 45, "600 K": -41, "1000 K": -210}, "vibrational_entropy_J_per_K_mol_atoms": {"50 K": 1.4, "100 K": 5.1, "200 K": 13.0, "298 K": 19.7, "600 K": 34.2, "1000 K": 46.1}, "isochoric_heat_capacity_J_per_K_mol_atoms": {"50 K": 3.1, "100 K": 8.1, "200 K": 14.8, "298 K": 18.3, "600 K": 22.6, "1000 K": 24.0}, "isochoric_specific_heat_at_298_K_J_per_g_K": 0.37, "mean_on_site_force_constant_N_per_m": {"Nd": 217, "Si": 740, "O": 249}, "rms_displacement_along_one_axis_at_298_K_Å": {"Nd": 0.069, "Si": 0.066, "O": 0.086}, "rms_displacement_along_one_axis_at_0_K_Å": {"Nd": 0.032, "Si": 0.04, "O": 0.057}, "rms_displacement_by_axis_at_298_K_Å": {"Nd": {"a": 0.069, "b": 0.075, "c": 0.062}, "Si": {"a": 0.062, "b": 0.073, "c": 0.064}, "O": {"a": 0.085, "b": 0.09, "c": 0.084}}}, "structure": {"cell": {"a": 9.267, "b": 7.298, "c": 6.899, "beta": 108.3}, "sites": [["Nd", "4e", 0.0218, 0.124, 0.2348], ["Nd", "4e", 0.39, 0.1522, 0.0923], ["Si", "4e", 0.2985, 0.5826, 0.0436], ["O", "4e", 0.1169, 0.1231, 0.9536], ["O", "4e", 0.1182, 0.6347, 0.9937], ["O", "4e", 0.2956, 0.0692, 0.3655], ["O", "4e", 0.3653, 0.0389, 0.7512], ["O", "4e", 0.4069, 0.7434, 0.5584]], "relaxed_in": "r²SCAN", "starting_structure": "a calculated one from the Materials Project"}, "ground_state": {"method": "r²SCAN", "program": "our DFT code", "energy_above_hull_meV_per_atom": 0, "magnetic_order_without_4f_moments": "none"}, "notes_on_the_results": {"notes": ["The zone's boundary is listed only where a wave doubles the cell. The softest mode there has 77% of its kinetic energy on Nd and 17% on O. Nd moves furthest.", "The remaining notes are on the crystal's structure and ground state.", "Learned potentials relaxed some other structures of this formula and put them higher, and DFT didn't calculate them, so one may still be lower."]}, "run_times": {"this_property": ["Our DFT code, r²SCAN single point (32 atoms, 32 k-points): 38 s on 4 vCPUs (AMD EPYC).", "Our DFT code, r²SCAN single point, 216 runs: from 12 s (32 atoms, 32 k-points) to 90 s (64 atoms, 16 k-points) on 16 vCPUs, summing to 2.2 h.", "Our DFT code, r²SCAN DFPT permittivity and Born charges with their ground state (32 atoms, 24 k-points): 3.2 min on 16 vCPUs (AMD EPYC).", "phonopy, phonon spectrum and thermal properties from given force constants (32 atoms): 11 s on 4 vCPUs (AMD EPYC).", "phonopy, phonon density of states from given force constants (32 atoms): 5 s on 4 vCPUs (AMD EPYC).", "phonopy, phonon dispersion from given force constants (32 atoms): 2 s on 4 vCPUs (AMD EPYC).", "Together these used 36 vCPU-hours."]}}